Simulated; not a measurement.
{"material": "amorphous La₁O₁.₀₉N₀.₂₇ on GaN", "family": "amorphous insulators on GaN and silicon carbide", "design": {"channel": "GaN", "host": "La", "guest": null, "share": 0.3, "nitrogen": 0.2}, "what": "one periodic stack of amorphous La₁O₁.₀₉N₀.₂₇ and GaN(0001), with two interfaces", "formula": "Ga120La41H18N133O51", "method": "Quenched from the melt with the learned potential PET-MAD, and partly relaxed in r²SCAN with the channel's inner planes held. The barriers use this stack's line-up, HSE06 edges for the channel, and dielectric-dependent PBE0 edges for the vibrating glass. The channel is two mirrored halves, whose backs are capped with hydrogen and face each other across a gap.", "check_against_measurements": {"summary": "Barriers for holes were compared with 18 photoemission values from three groups, mostly of simple oxides on GaN. A change of insulator within one group's values was 0.63 eV off, against 1.03 eV for predicting no change, but among the metal oxides alone it was hardly better than predicting no change. Barriers for electrons failed the same check (1.6 eV off, no better than no change), and oxynitrides, the interface's own dipole and the other properties are unchecked.", "properties": {"barrier for holes": {"bar": "missed, with an error in a change of 0.63 eV, where 0.5 was allowed and predicting no change gives 1.03", "least_change_taken_as_resolved": "0.65 eV"}}, "failed": {"barrier for electrons": "an error in a change of 1.63 eV, against a bar of 0.50 and 1.60 for predicting no change"}}, "known_limit": "Against 12 measured cases on GaN and SiC, ten of this method's conduction edges were within about 0.8 eV, as often high as low. MgO's was about 3 eV too low, and that of an oxide of Al and Ti 1.5 eV too high. So a change in the barrier for electrons between insulators was no better than predicting none.", "caveats": ["By our own rule, a cell is partly crystallised if its cations' strongest Bragg peak is over half a perfect crystal's. Glassy ones have 0.15 to 0.4 of it, and some lie between.", "The hybrid's gaps of these glasses can miss those of real films by about 2 eV either way. Silica's is 9.9 eV against a measured 8.9 (Afanas'ev and Stesmans, 2000), and MgO's barriers on GaN are 2.3 eV for holes and 0.1 for electrons, against a measured 1.2 and 2.8 (Supardan and colleagues, 2019)."], "against_photoemission": "This very pair wasn't compared. In the check's La₂O₃ on GaN, the barrier for holes is 0.97 eV below one group's measured value. Nitrogen moves the valence edge, and this design may miss by another amount.", "quench_ps": 13.8, "partly_crystallised": false, "strongest_bragg_peak_of_the_cations": 0.309, "barriers_ev": {"electrons": 0.49, "holes": -0.437}, "r2scan_gap_at_one_k_point_ev": 1.421, "largest_force_left_ev_angstrom": 0.137, "structure_from_learned_potential": {"lattice_angstrom": [[9.567, 5.524, 0.0], [-9.567, 5.524, 0.0], [0.0, 0.0, 49.553]], "sites_fractional": [["Ga", 0.0101, 0.5046, 0.5674], ["Ga", 0.169, 0.839, 0.5685], ["Ga", 0.0009, 0.0175, 0.5667], ["Ga", 0.1502, 0.3144, 0.5637], ["Ga", 0.3364, 0.6654, 0.5701], ["Ga", 0.3428, 0.171, 0.558], ["Ga", 0.4907, 0.4865, 0.5715], ["Ga", 0.6709, 0.8381, 0.5659], ["Ga", 0.5073, 0.9998, 0.5584], ["Ga", 0.6834, 0.3323, 0.5694], ["Ga", 0.8335, 0.6686, 0.5678], ["Ga", 0.8592, 0.1685, 0.5644], ["N", 0.1739, 0.675, 0.5548], ["N", 0.3393, 0.0008, 0.5528], ["N", 0.1749, 0.1639, 0.5506], ["N", 0.3263, 0.4906, 0.5551], ["N", 0.4999, 0.829, 0.5531], ["N", 0.514, 0.3347, 0.554], ["N", 0.6599, 0.6612, 0.5559], ["N", 0.8322, 0.9945, 0.5502], ["N", 0.6797, 0.1643, 0.5538], ["N", 0.8404, 0.5044, 0.5546], ["N", 0.002, 0.8427, 0.5557], ["N", 0.0025, 0.3423, 0.5504], ["Ga", 0.1678, 0.6672, 0.515], ["Ga", 0.3318, 0.9978, 0.5121], ["Ga", 0.1656, 0.1661, 0.5117], ["Ga", 0.3331, 0.4993, 0.5152], ["Ga", 0.4996, 0.8296, 0.5131], ["Ga", 0.5049, 0.3375, 0.5137], ["Ga", 0.6657, 0.6654, 0.5153], ["Ga", 0.8327, 0.9988, 0.5123], ["Ga", 0.6708, 0.1693, 0.5133], ["Ga", 0.8353, 0.5012, 0.5148], ["Ga", 0.9997, 0.8346, 0.515], ["Ga", 0.0003, 0.3356, 0.5123], ["N", 0.0, 0.5, 0.5009], ["N", 0.1667, 0.8333, 0.5009], ["N", 0.0, 0.0, 0.5009], ["N", 0.1667, 0.3333, 0.5009], ["N", 0.3333, 0.6667, 0.5009], ["N", 0.3333, 0.1667, 0.5009], ["N", 0.5, 0.5, 0.5009], ["N", 0.6667, 0.8333, 0.5009], ["N", 0.5, 0.0, 0.5009], ["N", 0.6667, 0.3333, 0.5009], ["N", 0.8333, 0.6667, 0.5009], ["N", 0.8333, 0.1667, 0.5009], ["Ga", 0.0, 0.5, 0.4614], ["Ga", 0.1667, 0.8333, 0.4614], ["Ga", 0.0, 0.0, 0.4614], ["Ga", 0.1667, 0.3333, 0.4614], ["Ga", 0.3333, 0.6667, 0.4614], ["Ga", 0.3333, 0.1667, 0.4614], ["Ga", 0.5, 0.5, 0.4614], ["Ga", 0.6667, 0.8333, 0.4614], ["Ga", 0.5, 0.0, 0.4614], ["Ga", 0.6667, 0.3333, 0.4614], ["Ga", 0.8333, 0.6667, 0.4614], ["Ga", 0.8333, 0.1667, 0.4614], ["N", 0.1667, 0.6667, 0.4485], ["N", 0.3333, 1.0, 0.4485], ["N", 0.1667, 0.1667, 0.4485], ["N", 0.3333, 0.5, 0.4485], ["N", 0.5, 0.8333, 0.4485], ["N", 0.5, 0.3333, 0.4485], ["N", 0.6667, 0.6667, 0.4485], ["N", 0.8333, 1.0, 0.4485], ["N", 0.6667, 0.1667, 0.4485], ["N", 0.8333, 0.5, 0.4485], ["N", 0.0, 0.8333, 0.4485], ["N", 1.0, 0.3333, 0.4485], ["Ga", 0.1667, 0.6667, 0.409], ["Ga", 0.3333, 1.0, 0.409], ["Ga", 0.1667, 0.1667, 0.409], ["Ga", 0.3333, 0.5, 0.409], ["Ga", 0.5, 0.8333, 0.409], ["Ga", 0.5, 0.3333, 0.409], ["Ga", 0.6667, 0.6667, 0.409], ["Ga", 0.8333, 1.0, 0.409], ["Ga", 0.6667, 0.1667, 0.409], ["Ga", 0.8333, 0.5, 0.409], ["Ga", 0.0, 0.8333, 0.409], ["Ga", 1.0, 0.3333, 0.409], ["N", 0.0, 0.5, 0.3961], ["N", 0.1667, 0.8333, 0.3961], ["N", 0.0, 0.0, 0.3961], ["N", 0.1667, 0.3333, 0.3961], ["N", 0.3333, 0.6667, 0.3961], ["N", 0.3333, 0.1667, 0.3961], ["N", 0.5, 0.5, 0.3961], ["N", 0.6667, 0.8333, 0.3961], ["N", 0.5, 0.0, 0.3961], ["N", 0.6667, 0.3333, 0.3961], ["N", 0.8333, 0.6667, 0.3961], ["N", 0.8333, 0.1667, 0.3961], ["Ga", 0.0, 0.5, 0.3566], ["Ga", 0.1667, 0.8333, 0.3566], ["Ga", 0.0, 0.0, 0.3566], ["Ga", 0.1667, 0.3333, 0.3566], ["Ga", 0.3333, 0.6667, 0.3566], ["Ga", 0.3333, 0.1667, 0.3566], ["Ga", 0.5, 0.5, 0.3566], ["Ga", 0.6667, 0.8333, 0.3566], ["Ga", 0.5, 0.0, 0.3566], ["Ga", 0.6667, 0.3333, 0.3566], ["Ga", 0.8333, 0.6667, 0.3566], ["Ga", 0.8333, 0.1667, 0.3566], ["N", 0.1667, 0.6667, 0.3436], ["N", 0.3333, 1.0, 0.3436], ["N", 0.1667, 0.1667, 0.3436], ["N", 0.3333, 0.5, 0.3436], ["N", 0.5, 0.8333, 0.3436], ["N", 0.5, 0.3333, 0.3436], ["N", 0.6667, 0.6667, 0.3436], ["N", 0.8333, 1.0, 0.3436], ["N", 0.6667, 0.1667, 0.3436], ["N", 0.8333, 0.5, 0.3436], ["N", 0.0, 0.8333, 0.3436], ["N", 1.0, 0.3333, 0.3436], ["H", 0.3333, 1.0, 0.3231], ["H", 0.1667, 0.1667, 0.3231], ["H", 0.3333, 0.5, 0.3231], ["H", 0.5, 0.8333, 0.3231], ["H", 0.6667, 0.6667, 0.3231], ["H", 0.6667, 0.1667, 0.3231], ["H", 0.8333, 0.5, 0.3231], ["H", 0.0, 0.8333, 0.3231], ["H", 1.0, 0.3333, 0.3231], ["Ga", 0.0028, 0.5004, 0.0005], ["Ga", 0.1661, 0.8269, 0.9988], ["Ga", 0.9972, 0.9908, 0.9996], ["Ga", 0.1739, 0.3364, 0.0084], ["Ga", 0.3481, 0.6718, 0.9992], ["Ga", 0.3349, 0.1728, 0.9963], ["Ga", 0.5245, 0.5031, 0.0016], ["Ga", 0.6758, 0.8334, 0.0006], ["Ga", 0.5047, 0.0092, 0.9987], ["Ga", 0.6717, 0.3518, 0.0003], ["Ga", 0.8182, 0.6477, 0.0015], ["Ga", 0.838, 0.1628, 0.9959], ["N", 0.1756, 0.6648, 0.0122], ["N", 0.3314, 0.0017, 0.0108], ["N", 0.1654, 0.1626, 0.0122], ["N", 0.3473, 0.502, 0.0119], ["N", 0.5094, 0.8424, 0.012], ["N", 0.4967, 0.3264, 0.0144], ["N", 0.6696, 0.672, 0.0164], ["N", 0.8384, 0.0019, 0.013], ["N", 0.6747, 0.1773, 0.0103], ["N", 0.8424, 0.4991, 0.0156], ["N", 0.9949, 0.8217, 0.0114], ["N", 0.0034, 0.3327, 0.0125], ["Ga", 0.1677, 0.6667, 0.0519], ["Ga", 0.3334, 0.0006, 0.0512], ["Ga", 0.1668, 0.1633, 0.0528], ["Ga", 0.3377, 0.5031, 0.0531], ["Ga", 0.5021, 0.8355, 0.0519], ["Ga", 0.4991, 0.3314, 0.053], ["Ga", 0.6674, 0.6681, 0.0542], ["Ga", 0.8339, 0.0006, 0.0521], ["Ga", 0.6682, 0.1686, 0.051], ["Ga", 0.834, 0.4997, 0.0538], ["Ga", 0.999, 0.831, 0.0518], ["Ga", 0.9972, 0.3326, 0.0528], ["N", 0.0, 0.5, 0.0653], ["N", 0.1667, 0.8333, 0.0653], ["N", 0.0, 0.0, 0.0653], ["N", 0.1667, 0.3333, 0.0653], ["N", 0.3333, 0.6667, 0.0653], ["N", 0.3333, 0.1667, 0.0653], ["N", 0.5, 0.5, 0.0653], ["N", 0.6667, 0.8333, 0.0653], ["N", 0.5, 0.0, 0.0653], ["N", 0.6667, 0.3333, 0.0653], ["N", 0.8333, 0.6667, 0.0653], ["N", 0.8333, 0.1667, 0.0653], ["Ga", 0.0, 0.5, 0.1048], ["Ga", 0.1667, 0.8333, 0.1048], ["Ga", 0.0, 0.0, 0.1048], ["Ga", 0.1667, 0.3333, 0.1048], ["Ga", 0.3333, 0.6667, 0.1048], ["Ga", 0.3333, 0.1667, 0.1048], ["Ga", 0.5, 0.5, 0.1048], ["Ga", 0.6667, 0.8333, 0.1048], ["Ga", 0.5, 0.0, 0.1048], ["Ga", 0.6667, 0.3333, 0.1048], ["Ga", 0.8333, 0.6667, 0.1048], ["Ga", 0.8333, 0.1667, 0.1048], ["N", 0.1667, 0.6667, 0.1177], ["N", 0.3333, 1.0, 0.1177], ["N", 0.1667, 0.1667, 0.1177], ["N", 0.3333, 0.5, 0.1177], ["N", 0.5, 0.8333, 0.1177], ["N", 0.5, 0.3333, 0.1177], ["N", 0.6667, 0.6667, 0.1177], ["N", 0.8333, 1.0, 0.1177], ["N", 0.6667, 0.1667, 0.1177], ["N", 0.8333, 0.5, 0.1177], ["N", 0.0, 0.8333, 0.1177], ["N", 1.0, 0.3333, 0.1177], ["Ga", 0.1667, 0.6667, 0.1572], ["Ga", 0.3333, 1.0, 0.1572], ["Ga", 0.1667, 0.1667, 0.1572], ["Ga", 0.3333, 0.5, 0.1572], ["Ga", 0.5, 0.8333, 0.1572], ["Ga", 0.5, 0.3333, 0.1572], ["Ga", 0.6667, 0.6667, 0.1572], ["Ga", 0.8333, 1.0, 0.1572], ["Ga", 0.6667, 0.1667, 0.1572], ["Ga", 0.8333, 0.5, 0.1572], ["Ga", 0.0, 0.8333, 0.1572], ["Ga", 1.0, 0.3333, 0.1572], ["N", 0.0, 0.5, 0.1702], ["N", 0.1667, 0.8333, 0.1702], ["N", 0.0, 0.0, 0.1702], ["N", 0.1667, 0.3333, 0.1702], ["N", 0.3333, 0.6667, 0.1702], ["N", 0.3333, 0.1667, 0.1702], ["N", 0.5, 0.5, 0.1702], ["N", 0.6667, 0.8333, 0.1702], ["N", 0.5, 0.0, 0.1702], ["N", 0.6667, 0.3333, 0.1702], ["N", 0.8333, 0.6667, 0.1702], ["N", 0.8333, 0.1667, 0.1702], ["Ga", 0.0, 0.5, 0.2096], ["Ga", 0.1667, 0.8333, 0.2096], ["Ga", 0.0, 0.0, 0.2096], ["Ga", 0.1667, 0.3333, 0.2096], ["Ga", 0.3333, 0.6667, 0.2096], ["Ga", 0.3333, 0.1667, 0.2096], ["Ga", 0.5, 0.5, 0.2096], ["Ga", 0.6667, 0.8333, 0.2096], ["Ga", 0.5, 0.0, 0.2096], ["Ga", 0.6667, 0.3333, 0.2096], ["Ga", 0.8333, 0.6667, 0.2096], ["Ga", 0.8333, 0.1667, 0.2096], ["N", 0.1667, 0.6667, 0.2226], ["N", 0.3333, 1.0, 0.2226], ["N", 0.1667, 0.1667, 0.2226], ["N", 0.3333, 0.5, 0.2226], ["N", 0.5, 0.8333, 0.2226], ["N", 0.5, 0.3333, 0.2226], ["N", 0.6667, 0.6667, 0.2226], ["N", 0.8333, 1.0, 0.2226], ["N", 0.6667, 0.1667, 0.2226], ["N", 0.8333, 0.5, 0.2226], ["N", 0.0, 0.8333, 0.2226], ["N", 1.0, 0.3333, 0.2226], ["H", 0.3333, 1.0, 0.2431], ["H", 0.1667, 0.1667, 0.2431], ["H", 0.3333, 0.5, 0.2431], ["H", 0.5, 0.8333, 0.2431], ["H", 0.6667, 0.6667, 0.2431], ["H", 0.6667, 0.1667, 0.2431], ["H", 0.8333, 0.5, 0.2431], ["H", 0.0, 0.8333, 0.2431], ["H", 1.0, 0.3333, 0.2431], ["N", 0.3635, 0.6717, 0.6076], ["O", 0.716, 0.8034, 0.9052], ["La", 0.2258, 0.2528, 0.8144], ["La", 0.5084, 0.2646, 0.6291], ["O", 0.6368, 0.0216, 0.7229], ["La", 0.1727, 0.4168, 0.7538], ["O", 0.0324, 0.7901, 0.9041], ["O", 0.5289, 0.1, 0.7754], ["N", 0.7989, 0.7493, 0.6601], ["O", 0.0368, 0.4939, 0.6044], ["O", 0.3787, 0.0634, 0.8897], ["La", 0.2118, 0.915, 0.8019], ["O", 0.6621, 0.3765, 0.9117], ["N", 0.0048, 0.1699, 0.5916], ["La", 0.8777, 0.5191, 0.6305], ["O", 0.1644, 0.808, 0.9614], ["O", 0.1937, 0.8813, 0.6046], ["O", 0.3263, 0.8082, 0.6967], ["O", 0.3102, 0.1137, 0.8314], ["O", 0.9872, 0.4598, 0.8616], ["La", 0.1354, 0.8624, 0.6993], ["La", 0.927, 0.3309, 0.821], ["O", 0.6763, 0.1812, 0.8345], ["La", 0.7254, 0.5399, 0.6966], ["La", 0.5955, 0.8956, 0.9379], ["O", 0.2649, 0.325, 0.7225], ["N", 0.6413, 0.3985, 0.7378], ["O", 0.1582, 0.4408, 0.8016], ["La", 0.0846, 0.1963, 0.943], ["N", 0.37, 0.6331, 0.7481], ["La", 0.8346, 0.3151, 0.9351], ["O", 0.859, 0.1448, 0.7834], ["O", 0.6372, 0.8398, 0.8432], ["O", 0.9575, 0.0234, 0.7197], ["O", 0.8109, 0.4135, 0.7914], ["La", 0.7422, 0.2484, 0.75], ["La", 0.373, 0.6154, 0.6942], ["La", 0.0023, 0.8836, 0.6338], ["O", 0.3345, 0.6374, 0.861], ["La", 0.6307, 0.9932, 0.8053], ["La", 0.3173, 0.0016, 0.9376], ["O", 0.6873, 0.8163, 0.7819], ["La", 0.4046, 0.8656, 0.7475], ["La", 0.9533, 0.613, 0.7594], ["O", 0.0122, 0.9786, 0.962], ["N", 0.4371, 0.414, 0.7857], ["La", 0.1683, 0.4045, 0.8769], ["La", 0.606, 0.2246, 0.8773], ["La", 0.935, 0.9884, 0.7639], ["La", 0.9453, 0.6422, 0.8673], ["La", 0.5061, 0.4108, 0.938], ["La", 0.5188, 0.034, 0.6876], ["La", 0.3068, 0.8042, 0.6345], ["La", 0.1566, 0.0096, 0.8722], ["La", 0.5939, 0.3511, 0.8104], ["O", 0.0274, 0.2074, 0.8471], ["La", 0.1018, 0.2067, 0.6868], ["N", 0.3342, 0.2097, 0.9584], ["La", 0.6025, 0.6839, 0.6279], ["O", 0.8384, 0.6735, 0.6052], ["O", 0.9799, 0.4286, 0.7407], ["O", 0.3722, 0.8188, 0.9124], ["O", 0.5096, 0.0431, 0.6398], ["O", 0.1399, 0.0359, 0.6686], ["O", 0.9325, 0.8741, 0.8536], ["O", 0.3826, 0.457, 0.9045], ["N", 0.6998, 0.5334, 0.8447], ["O", 0.3632, 0.4325, 0.8441], ["O", 0.5934, 0.645, 0.7086], ["La", 0.7533, 0.8837, 0.6902], ["O", 0.6751, 0.3806, 0.6607], ["O", 0.5058, 0.019, 0.9609], ["O", 0.6986, 0.8903, 0.6023], ["N", 0.2227, 0.4338, 0.665], ["O", 0.0396, 0.0878, 0.9023], ["O", 0.1725, 0.0979, 0.7768], ["O", 0.1839, 0.8045, 0.7577], ["O", 0.9254, 0.7048, 0.7204], ["O", 0.3639, 0.0548, 0.7155], ["La", 0.5402, 0.5971, 0.8733], ["O", 0.9593, 0.7971, 0.7897], ["La", 0.5678, 0.6027, 0.7552], ["La", 0.8292, 0.005, 0.8756], ["N", 0.8567, 0.1522, 0.9583], ["O", 0.3881, 0.8329, 0.8086], ["O", 0.1654, 0.8154, 0.8491], ["O", 0.7013, 0.8072, 0.9643], ["La", 0.8741, 0.7884, 0.9376], ["La", 0.7814, 0.751, 0.8202], ["La", 0.3749, 0.6132, 0.8132], ["O", 0.7008, 0.1039, 0.8984], ["O", 0.5391, 0.8003, 0.6639], ["O", 0.3744, 0.6725, 0.9624], ["N", 0.4576, 0.4402, 0.6087], ["La", 0.7432, 0.0948, 0.6252], ["O", 0.0655, 0.3861, 0.9194], ["La", 0.2192, 0.4293, 0.6201], ["O", 0.9811, 0.4967, 0.9635], ["La", 0.38, 0.8543, 0.8666], ["La", 0.392, 0.2329, 0.7454], ["La", 0.1892, 0.6309, 0.938], ["N", 0.6781, 0.5122, 0.9739], ["N", 0.7031, 0.3059, 0.6062], ["O", 0.8522, 0.0947, 0.6625], ["O", 0.0805, 0.7409, 0.6555]]}, "structure_after_r2scan": {"lattice_angstrom": [[9.567, 5.524, 0.0], [-9.567, 5.524, 0.0], [0.0, 0.0, 49.553]], "sites_fractional": [["Ga", 0.0038, 0.5044, 0.5671], ["Ga", 0.1612, 0.8377, 0.5685], ["Ga", 0.9989, 0.0173, 0.5666], ["Ga", 0.1495, 0.3138, 0.5635], ["Ga", 0.3307, 0.6667, 0.5702], ["Ga", 0.3392, 0.1697, 0.5584], ["Ga", 0.4842, 0.4863, 0.571], ["Ga", 0.6687, 0.8368, 0.5661], ["Ga", 0.5045, 0.9992, 0.559], ["Ga", 0.6756, 0.3282, 0.5699], ["Ga", 0.8267, 0.6653, 0.5678], ["Ga", 0.858, 0.1674, 0.5661], ["N", 0.1679, 0.6748, 0.5544], ["N", 0.3355, 0.9992, 0.5531], ["N", 0.1724, 0.1626, 0.5503], ["N", 0.3222, 0.4921, 0.5546], ["N", 0.4974, 0.8287, 0.5532], ["N", 0.5093, 0.3341, 0.5539], ["N", 0.6557, 0.6603, 0.5554], ["N", 0.8293, 0.9944, 0.5506], ["N", 0.6777, 0.1634, 0.5541], ["N", 0.8337, 0.501, 0.5545], ["N", 0.9951, 0.8398, 0.5552], ["N", 0.9996, 0.3416, 0.5509], ["Ga", 0.1671, 0.6672, 0.5151], ["Ga", 0.3315, 0.9977, 0.5125], ["Ga", 0.1655, 0.1661, 0.5117], ["Ga", 0.3324, 0.4996, 0.5152], ["Ga", 0.4995, 0.8298, 0.5135], ["Ga", 0.5045, 0.3373, 0.514], ["Ga", 0.665, 0.6653, 0.5154], ["Ga", 0.8324, 0.9991, 0.5127], ["Ga", 0.671, 0.1691, 0.5139], ["Ga", 0.8342, 0.5006, 0.515], ["Ga", 0.9984, 0.8342, 0.5152], ["Ga", 0.9997, 0.3352, 0.5128], ["N", 0.0, 0.5, 0.5009], ["N", 0.1667, 0.8333, 0.5009], ["N", 0.0, 0.0, 0.5009], ["N", 0.1667, 0.3333, 0.5009], ["N", 0.3333, 0.6667, 0.5009], ["N", 0.3333, 0.1667, 0.5009], ["N", 0.5, 0.5, 0.5009], ["N", 0.6667, 0.8333, 0.5009], ["N", 0.5, 0.0, 0.5009], ["N", 0.6667, 0.3333, 0.5009], ["N", 0.8333, 0.6667, 0.5009], ["N", 0.8333, 0.1667, 0.5009], ["Ga", 0.0, 0.5, 0.4614], ["Ga", 0.1667, 0.8333, 0.4614], ["Ga", 0.0, 0.0, 0.4614], ["Ga", 0.1667, 0.3333, 0.4614], ["Ga", 0.3333, 0.6667, 0.4614], ["Ga", 0.3333, 0.1667, 0.4614], ["Ga", 0.5, 0.5, 0.4614], ["Ga", 0.6667, 0.8333, 0.4614], ["Ga", 0.5, 0.0, 0.4614], ["Ga", 0.6667, 0.3333, 0.4614], ["Ga", 0.8333, 0.6667, 0.4614], ["Ga", 0.8333, 0.1667, 0.4614], ["N", 0.1667, 0.6667, 0.4485], ["N", 0.3333, 1.0, 0.4485], ["N", 0.1667, 0.1667, 0.4485], ["N", 0.3333, 0.5, 0.4485], ["N", 0.5, 0.8333, 0.4485], ["N", 0.5, 0.3333, 0.4485], ["N", 0.6667, 0.6667, 0.4485], ["N", 0.8333, 1.0, 0.4485], ["N", 0.6667, 0.1667, 0.4485], ["N", 0.8333, 0.5, 0.4485], ["N", 0.0, 0.8333, 0.4485], ["N", 1.0, 0.3333, 0.4485], ["Ga", 0.1667, 0.6667, 0.409], ["Ga", 0.3333, 1.0, 0.409], ["Ga", 0.1667, 0.1667, 0.409], ["Ga", 0.3333, 0.5, 0.409], ["Ga", 0.5, 0.8333, 0.409], ["Ga", 0.5, 0.3333, 0.409], ["Ga", 0.6667, 0.6667, 0.409], ["Ga", 0.8333, 1.0, 0.409], ["Ga", 0.6667, 0.1667, 0.409], ["Ga", 0.8333, 0.5, 0.409], ["Ga", 0.0, 0.8333, 0.409], ["Ga", 1.0, 0.3333, 0.409], ["N", 0.0, 0.5, 0.3961], ["N", 0.1667, 0.8333, 0.3961], ["N", 0.0, 0.0, 0.3961], ["N", 0.1667, 0.3333, 0.3961], ["N", 0.3333, 0.6667, 0.3961], ["N", 0.3333, 0.1667, 0.3961], ["N", 0.5, 0.5, 0.3961], ["N", 0.6667, 0.8333, 0.3961], ["N", 0.5, 0.0, 0.3961], ["N", 0.6667, 0.3333, 0.3961], ["N", 0.8333, 0.6667, 0.3961], ["N", 0.8333, 0.1667, 0.3961], ["Ga", 0.0, 0.5, 0.3566], ["Ga", 0.1667, 0.8333, 0.3566], ["Ga", 0.0, 0.0, 0.3566], ["Ga", 0.1667, 0.3333, 0.3566], ["Ga", 0.3333, 0.6667, 0.3566], ["Ga", 0.3333, 0.1667, 0.3566], ["Ga", 0.5, 0.5, 0.3566], ["Ga", 0.6667, 0.8333, 0.3566], ["Ga", 0.5, 0.0, 0.3566], ["Ga", 0.6667, 0.3333, 0.3566], ["Ga", 0.8333, 0.6667, 0.3566], ["Ga", 0.8333, 0.1667, 0.3566], ["N", 0.1667, 0.6667, 0.3436], ["N", 0.3333, 1.0, 0.3436], ["N", 0.1667, 0.1667, 0.3436], ["N", 0.3333, 0.5, 0.3436], ["N", 0.5, 0.8333, 0.3436], ["N", 0.5, 0.3333, 0.3436], ["N", 0.6667, 0.6667, 0.3436], ["N", 0.8333, 1.0, 0.3436], ["N", 0.6667, 0.1667, 0.3436], ["N", 0.8333, 0.5, 0.3436], ["N", 0.0, 0.8333, 0.3436], ["N", 1.0, 0.3333, 0.3436], ["H", 0.3333, 1.0, 0.3231], ["H", 0.1667, 0.1667, 0.3231], ["H", 0.3333, 0.5, 0.3231], ["H", 0.5, 0.8333, 0.3231], ["H", 0.6667, 0.6667, 0.3231], ["H", 0.6667, 0.1667, 0.3231], ["H", 0.8333, 0.5, 0.3231], ["H", 0.0, 0.8333, 0.3231], ["H", 1.0, 0.3333, 0.3231], ["Ga", 0.9969, 0.4996, 0.0007], ["Ga", 0.163, 0.8304, 0.9985], ["Ga", 0.9945, 0.9927, 0.9993], ["Ga", 0.1712, 0.336, 0.0079], ["Ga", 0.3378, 0.6702, 0.9976], ["Ga", 0.3307, 0.1764, 0.997], ["Ga", 0.5207, 0.5023, 0.0018], ["Ga", 0.671, 0.8329, 0.0], ["Ga", 0.5023, 0.0113, 0.9984], ["Ga", 0.6665, 0.3532, 0.0004], ["Ga", 0.8138, 0.6471, 0.0004], ["Ga", 0.8364, 0.1642, 0.9968], ["N", 0.17, 0.6663, 0.012], ["N", 0.3299, 0.004, 0.0109], ["N", 0.1613, 0.1628, 0.0132], ["N", 0.3439, 0.5039, 0.0113], ["N", 0.5031, 0.8405, 0.011], ["N", 0.4927, 0.3266, 0.0153], ["N", 0.6673, 0.6732, 0.0162], ["N", 0.8338, 0.0005, 0.013], ["N", 0.6718, 0.1782, 0.0105], ["N", 0.8377, 0.5001, 0.0158], ["N", 0.9913, 0.8227, 0.0114], ["N", 0.0022, 0.3345, 0.013], ["Ga", 0.1672, 0.667, 0.0516], ["Ga", 0.3332, 0.001, 0.0509], ["Ga", 0.1664, 0.1636, 0.0528], ["Ga", 0.3375, 0.5035, 0.0525], ["Ga", 0.501, 0.8351, 0.0512], ["Ga", 0.4989, 0.3315, 0.0533], ["Ga", 0.6677, 0.6684, 0.0539], ["Ga", 0.8334, 0.0001, 0.0519], ["Ga", 0.6676, 0.1689, 0.0509], ["Ga", 0.8336, 0.5002, 0.0537], ["Ga", 0.9982, 0.8308, 0.0514], ["Ga", 0.9974, 0.3331, 0.0527], ["N", 0.0, 0.5, 0.0653], ["N", 0.1667, 0.8333, 0.0653], ["N", 0.0, 0.0, 0.0653], ["N", 0.1667, 0.3333, 0.0653], ["N", 0.3333, 0.6667, 0.0653], ["N", 0.3333, 0.1667, 0.0653], ["N", 0.5, 0.5, 0.0653], ["N", 0.6667, 0.8333, 0.0653], ["N", 0.5, 0.0, 0.0653], ["N", 0.6667, 0.3333, 0.0653], ["N", 0.8333, 0.6667, 0.0653], ["N", 0.8333, 0.1667, 0.0653], ["Ga", 0.0, 0.5, 0.1048], ["Ga", 0.1667, 0.8333, 0.1048], ["Ga", 0.0, 0.0, 0.1048], ["Ga", 0.1667, 0.3333, 0.1048], ["Ga", 0.3333, 0.6667, 0.1048], ["Ga", 0.3333, 0.1667, 0.1048], ["Ga", 0.5, 0.5, 0.1048], ["Ga", 0.6667, 0.8333, 0.1048], ["Ga", 0.5, 0.0, 0.1048], ["Ga", 0.6667, 0.3333, 0.1048], ["Ga", 0.8333, 0.6667, 0.1048], ["Ga", 0.8333, 0.1667, 0.1048], ["N", 0.1667, 0.6667, 0.1177], ["N", 0.3333, 1.0, 0.1177], ["N", 0.1667, 0.1667, 0.1177], ["N", 0.3333, 0.5, 0.1177], ["N", 0.5, 0.8333, 0.1177], ["N", 0.5, 0.3333, 0.1177], ["N", 0.6667, 0.6667, 0.1177], ["N", 0.8333, 1.0, 0.1177], ["N", 0.6667, 0.1667, 0.1177], ["N", 0.8333, 0.5, 0.1177], ["N", 0.0, 0.8333, 0.1177], ["N", 1.0, 0.3333, 0.1177], ["Ga", 0.1667, 0.6667, 0.1572], ["Ga", 0.3333, 1.0, 0.1572], ["Ga", 0.1667, 0.1667, 0.1572], ["Ga", 0.3333, 0.5, 0.1572], ["Ga", 0.5, 0.8333, 0.1572], ["Ga", 0.5, 0.3333, 0.1572], ["Ga", 0.6667, 0.6667, 0.1572], ["Ga", 0.8333, 1.0, 0.1572], ["Ga", 0.6667, 0.1667, 0.1572], ["Ga", 0.8333, 0.5, 0.1572], ["Ga", 0.0, 0.8333, 0.1572], ["Ga", 1.0, 0.3333, 0.1572], ["N", 0.0, 0.5, 0.1702], ["N", 0.1667, 0.8333, 0.1702], ["N", 0.0, 0.0, 0.1702], ["N", 0.1667, 0.3333, 0.1702], ["N", 0.3333, 0.6667, 0.1702], ["N", 0.3333, 0.1667, 0.1702], ["N", 0.5, 0.5, 0.1702], ["N", 0.6667, 0.8333, 0.1702], ["N", 0.5, 0.0, 0.1702], ["N", 0.6667, 0.3333, 0.1702], ["N", 0.8333, 0.6667, 0.1702], ["N", 0.8333, 0.1667, 0.1702], ["Ga", 0.0, 0.5, 0.2096], ["Ga", 0.1667, 0.8333, 0.2096], ["Ga", 0.0, 0.0, 0.2096], ["Ga", 0.1667, 0.3333, 0.2096], ["Ga", 0.3333, 0.6667, 0.2096], ["Ga", 0.3333, 0.1667, 0.2096], ["Ga", 0.5, 0.5, 0.2096], ["Ga", 0.6667, 0.8333, 0.2096], ["Ga", 0.5, 0.0, 0.2096], ["Ga", 0.6667, 0.3333, 0.2096], ["Ga", 0.8333, 0.6667, 0.2096], ["Ga", 0.8333, 0.1667, 0.2096], ["N", 0.1667, 0.6667, 0.2226], ["N", 0.3333, 1.0, 0.2226], ["N", 0.1667, 0.1667, 0.2226], ["N", 0.3333, 0.5, 0.2226], ["N", 0.5, 0.8333, 0.2226], ["N", 0.5, 0.3333, 0.2226], ["N", 0.6667, 0.6667, 0.2226], ["N", 0.8333, 1.0, 0.2226], ["N", 0.6667, 0.1667, 0.2226], ["N", 0.8333, 0.5, 0.2226], ["N", 0.0, 0.8333, 0.2226], ["N", 1.0, 0.3333, 0.2226], ["H", 0.3333, 1.0, 0.2431], ["H", 0.1667, 0.1667, 0.2431], ["H", 0.3333, 0.5, 0.2431], ["H", 0.5, 0.8333, 0.2431], ["H", 0.6667, 0.6667, 0.2431], ["H", 0.6667, 0.1667, 0.2431], ["H", 0.8333, 0.5, 0.2431], ["H", 0.0, 0.8333, 0.2431], ["H", 1.0, 0.3333, 0.2431], ["N", 0.3453, 0.6772, 0.6078], ["O", 0.6649, 0.7939, 0.904], ["La", 0.164, 0.2521, 0.8117], ["La", 0.4788, 0.2634, 0.6284], ["O", 0.5809, 0.0188, 0.7245], ["La", 0.1161, 0.4161, 0.7521], ["O", 0.9791, 0.7112, 0.9091], ["O", 0.4653, 0.1123, 0.775], ["N", 0.7573, 0.7566, 0.6603], ["O", 0.0188, 0.4947, 0.6042], ["O", 0.3424, 0.0709, 0.8888], ["La", 0.1817, 0.927, 0.8], ["O", 0.6161, 0.344, 0.9159], ["N", 0.0065, 0.1689, 0.5916], ["La", 0.8534, 0.5067, 0.6313], ["O", 0.1651, 0.8251, 0.9614], ["O", 0.1697, 0.8812, 0.6043], ["O", 0.2777, 0.8087, 0.6944], ["O", 0.2764, 0.1335, 0.8279], ["O", 0.9388, 0.4497, 0.8584], ["La", 0.085, 0.8628, 0.699], ["La", 0.8681, 0.3325, 0.8177], ["O", 0.6389, 0.1624, 0.8348], ["La", 0.6842, 0.5472, 0.695], ["La", 0.5441, 0.8599, 0.9378], ["O", 0.2093, 0.3259, 0.721], ["N", 0.5862, 0.3954, 0.7347], ["O", 0.1059, 0.4416, 0.8009], ["La", 0.0721, 0.2016, 0.941], ["N", 0.3186, 0.6295, 0.7466], ["La", 0.8, 0.2957, 0.9366], ["O", 0.8272, 0.1356, 0.7864], ["O", 0.6029, 0.8459, 0.8417], ["O", 0.9189, 0.0308, 0.7189], ["O", 0.7485, 0.4093, 0.7906], ["La", 0.6786, 0.2547, 0.7492], ["La", 0.3267, 0.6171, 0.6935], ["La", 0.9569, 0.8751, 0.6325], ["O", 0.2948, 0.6453, 0.86], ["La", 0.5928, 0.984, 0.8038], ["La", 0.3205, 0.0227, 0.9376], ["O", 0.6433, 0.8051, 0.7817], ["La", 0.3545, 0.8612, 0.7477], ["La", 0.9044, 0.6199, 0.7594], ["O", 0.0094, 0.9869, 0.9624], ["N", 0.3849, 0.4149, 0.7851], ["La", 0.1265, 0.4091, 0.8745], ["La", 0.5809, 0.232, 0.8771], ["La", 0.89, 0.9777, 0.7626], ["La", 0.9177, 0.6465, 0.8661], ["La", 0.4904, 0.4237, 0.9384], ["La", 0.4709, 0.035, 0.6878], ["La", 0.2641, 0.7934, 0.6352], ["La", 0.1294, 0.0331, 0.8682], ["La", 0.5217, 0.3403, 0.811], ["O", 0.0122, 0.1875, 0.8524], ["La", 0.0553, 0.2051, 0.6846], ["N", 0.3263, 0.2243, 0.9599], ["La", 0.5637, 0.6803, 0.6289], ["O", 0.8214, 0.6611, 0.605], ["O", 0.9231, 0.4319, 0.7414], ["O", 0.3399, 0.8252, 0.9121], ["O", 0.4603, 0.0364, 0.6396], ["O", 0.091, 0.0303, 0.6674], ["O", 0.8929, 0.8621, 0.8558], ["O", 0.3447, 0.4399, 0.9034], ["N", 0.6508, 0.525, 0.8462], ["O", 0.3131, 0.4314, 0.8419], ["O", 0.5436, 0.6434, 0.7066], ["La", 0.7115, 0.8868, 0.6908], ["O", 0.6427, 0.3863, 0.6599], ["O", 0.5073, 0.0291, 0.9607], ["O", 0.693, 0.883, 0.6027], ["N", 0.1866, 0.4398, 0.6631], ["O", 0.9854, 0.033, 0.9065], ["O", 0.125, 0.0953, 0.7751], ["O", 0.1325, 0.8083, 0.7552], ["O", 0.8667, 0.7196, 0.7226], ["O", 0.3097, 0.0558, 0.7136], ["La", 0.4947, 0.5875, 0.8725], ["O", 0.9246, 0.7975, 0.7921], ["La", 0.5155, 0.5974, 0.7534], ["La", 0.7876, 0.9993, 0.8756], ["N", 0.8633, 0.1615, 0.9598], ["O", 0.346, 0.8306, 0.8019], ["O", 0.1427, 0.8381, 0.849], ["O", 0.6819, 0.8007, 0.9636], ["La", 0.8637, 0.8167, 0.9333], ["La", 0.7401, 0.7441, 0.8212], ["La", 0.3284, 0.6112, 0.8115], ["O", 0.6646, 0.1, 0.8981], ["O", 0.506, 0.8162, 0.6626], ["O", 0.3413, 0.6663, 0.9604], ["N", 0.436, 0.4376, 0.6076], ["La", 0.6843, 0.0692, 0.6269], ["O", 0.026, 0.3759, 0.9173], ["La", 0.192, 0.4265, 0.6189], ["O", 0.9618, 0.4906, 0.9644], ["La", 0.3549, 0.8666, 0.867], ["La", 0.3349, 0.2276, 0.7437], ["La", 0.1379, 0.6353, 0.9353], ["N", 0.6665, 0.5056, 0.9747], ["N", 0.6747, 0.2891, 0.6067], ["O", 0.806, 0.1037, 0.664], ["O", 0.0288, 0.7294, 0.6554]]}, "definitions": "The barrier for holes is the channel's valence edge less the insulator's, and that for electrons is the insulator's conduction edge less the channel's. By our own rule, the glass's valence edge passes over one filled level for every 20 anions, which in oxides usually puts it 0.2 to 0.7 eV under the highest, and with nitrogen can put it further. Its conduction edge passes over up to as many empty levels that are spread over fewer than ten atoms.", "run_times": ["r²SCAN and HSE06 on the channel's crystal (4 atoms): 11 s on 16 vCPUs (Intel Xeon).", "melt, quench and vibrations of the glass with PET-MAD, 6 runs (92 atoms): 1,346 to 2,414 s each on 4 vCPUs (AMD EPYC).", "r²SCAN relaxation of the glass in the DFT code, 6 runs (92 atoms): 142 to 926 s each on 16 vCPUs (AMD EPYC, Intel Xeon).", "levels of the glass in the DFT code, once with HSE06 and twice with dielectric-dependent PBE0, 6 runs (92 atoms): 283 to 610 s each on 16 vCPUs (AMD EPYC, Intel Xeon).", "melt and quench of the insulator on the channel with PET-MAD, 10 runs (273 atoms): 630 to 2,252 s each on 16 vCPUs (AMD EPYC, Intel Xeon).", "r²SCAN relaxation of the stack in the DFT code, 10 runs (363 atoms): 687 to 2,094 s each on 16 vCPUs (AMD EPYC, Intel Xeon)."]}